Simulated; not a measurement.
{"material": "amorphous As₁₁Se₄₈Te₃₀S₁₁", "family": "infrared chalcogenide glasses", "design": {"base": "Se", "second": "Te", "second_percent": 30, "third": "S", "third_percent": 11, "fourth": "As", "fourth_percent": 11}, "nominal_atomic_percent": {"As": 11.0, "S": 11.0, "Se": 48.0, "Te": 30.0}, "method": "One cell of this glass, which learned potentials quenched from the melt and DFT then relaxed. One cell's values scatter about the glass's. The melts were cooled under a load, which was chosen to bring six trial glasses near their measured densities. So fast a quench leaves more disorder than a real glass has, and the composition may really crystallise or unmix. VASP then calculated the cells in r²SCAN+rVV10 at one k-point, without spin. A cell counts as relaxed if no force is over 0.15 eV/Å. A learned potential proposes how the ions follow a strain or a field, and directions in which it slides are pinned. That can leave one cell's modulus a fifth too high. The moduli are Voigt's averages, an upper bound. Neighbours are counted within 0.4 Å of the sum of their covalent radii but not across four-membered rings, and their means are over the atoms. The mean bond length averages each kind of bond's median. The formation energy is from the elements' crystals and molecules, whose runs had their own cutoff and k-meshes, with no correction. The electrons' responses are plain r²SCAN's. The spectrum is of independent electrons on a finer mesh, with the empty bands raised by HSE06's shift. Tauc's line is fitted where α is 100,000 to 400,000 per cm. The index is at 1550 nm, from that spectrum alone. The index leaves out the defects' absorption, below the Tauc gap or under 0.25 eV in r²SCAN. A nearly gapless cell's index can be a fifth from the others'.", "check_against_measurements": {"summary": "Against measurements on chalcogenide films and glasses, this method's mean error, and its root-mean-square error in a change, were: density 3% low and 4% (32 cases, and 1 with no value); Young's modulus 14% low and 20% (32 cases); index 7% high and 11% (18 cases); dielectric constant κ 4% high and 24% (8 cases, and 2 with no value); Tauc gap 22% low and 29% (27 cases). Over amorphous materials of all sorts, they were 1% high and 2% for 50 bond lengths, and 1% high and 13% for 53 coordination numbers. Between like materials the Tauc gap did no better than predicting no change. There were too few cases to judge dielectric constant κ. No formation energy or thermal conductivity was compared.", "properties": {"density": {"bar": "met", "least_change_taken_as_resolved": "10%"}, "Young's modulus": {"bar": "missed, with an error in a change of 20%, against a bar of 13% and 44% for predicting no change", "least_change_taken_as_resolved": "22%"}, "refractive index": {"bar": "missed, with an error in a change of 11%, against a bar of 3.5% and 22% for predicting no change", "least_change_taken_as_resolved": "13%"}, "mean bond length": {"bar": "missed, with an error in a change of 2.7% among films, against a bar of 2% and 22% for predicting no change", "least_change_taken_as_resolved": "4%"}, "mean coordination number": {"bar": "missed, with an error in a change of 13% (15% among films), against a bar of 10% and 69% for predicting no change", "least_change_taken_as_resolved": "17%"}}, "failed": {"Tauc gap, between like materials": "an error in a change of 29%, against a bar of 9% and 24% for predicting no change"}}, "atoms_in_the_cell": {"As": 10, "S": 11, "Se": 47, "Te": 29}, "density_g_per_cm3": 4.557, "youngs_modulus_gpa": 15.833, "mean_coordination": 2.144, "mean_bond_length_angstrom": 2.482, "formation_energy_ev_per_atom": 0.076, "bulk_modulus_gpa": 11.693, "shear_modulus_gpa": 6.213, "failures": [], "structure_from_the_learned_potential": {"cubic_cell_side_angstrom": 14.442, "positions_angstrom": {"As": [[6.596, 8.477, 12.693], [12.393, 10.355, 6.168], [13.737, 7.269, 11.789], [4.239, 13.129, 5.983], [3.729, 4.626, 8.484], [9.405, 7.762, 6.178], [8.676, 7.655, 9.776], [6.28, 7.348, 5.13], [12.091, 0.238, 4.388], [8.27, 0.333, 0.0]], "S": [[4.415, 4.658, 10.596], [7.969, 6.924, 7.723], [7.368, 10.935, 0.255], [3.568, 11.151, 12.119], [6.295, 14.177, 11.647], [13.434, 11.916, 9.512], [2.554, 12.217, 3.253], [7.729, 10.478, 12.744], [3.258, 7.214, 1.007], [13.077, 4.977, 5.075], [10.845, 12.001, 6.228]], "Se": [[13.206, 0.873, 6.406], [12.144, 8.942, 14.056], [8.699, 9.72, 1.541], [12.964, 10.027, 8.497], [1.956, 6.07, 14.074], [12.135, 6.742, 8.173], [8.393, 6.316, 4.535], [9.764, 13.273, 13.222], [5.504, 14.229, 7.759], [9.311, 9.961, 9.329], [9.821, 2.902, 0.905], [6.604, 3.118, 8.0], [4.784, 5.491, 5.262], [14.219, 7.607, 3.72], [8.101, 9.788, 5.714], [3.286, 7.016, 8.612], [2.471, 12.28, 13.709], [14.136, 6.735, 9.419], [2.531, 9.275, 1.031], [8.143, 5.222, 13.06], [1.412, 3.536, 8.576], [5.653, 8.304, 2.962], [8.772, 7.491, 13.036], [3.432, 3.703, 2.66], [6.355, 8.074, 10.347], [0.692, 4.163, 4.998], [2.723, 1.022, 11.713], [6.114, 13.805, 13.792], [9.926, 3.964, 9.67], [6.797, 3.673, 2.325], [13.434, 13.351, 14.094], [11.437, 2.552, 13.686], [14.308, 11.716, 5.693], [3.829, 10.916, 6.832], [1.141, 8.795, 11.817], [0.295, 11.315, 13.956], [8.153, 13.545, 2.042], [6.115, 12.473, 4.683], [3.84, 12.412, 10.339], [7.39, 7.749, 1.504], [11.588, 12.722, 10.503], [9.926, 1.455, 6.739], [9.665, 11.082, 4.583], [12.937, 1.823, 2.779], [11.91, 8.799, 11.72], [2.552, 6.909, 11.92], [11.573, 0.503, 9.857]], "Te": [[1.513, 7.496, 6.867], [5.816, 2.671, 14.367], [5.667, 5.352, 13.941], [11.826, 8.092, 3.009], [5.131, 1.941, 11.283], [8.925, 3.726, 7.088], [11.279, 4.614, 12.146], [1.596, 0.326, 1.348], [1.256, 0.633, 5.72], [1.963, 0.965, 8.331], [3.087, 7.383, 4.555], [4.761, 12.325, 2.469], [1.589, 2.17, 13.714], [7.833, 13.218, 7.754], [8.951, 0.603, 4.141], [3.937, 1.031, 2.668], [11.224, 12.795, 0.833], [2.132, 11.7, 8.525], [12.145, 4.336, 7.248], [13.562, 1.154, 11.448], [11.744, 6.551, 0.719], [1.026, 4.175, 2.426], [11.267, 3.753, 2.916], [7.234, 4.319, 10.277], [1.266, 9.754, 3.318], [6.963, 10.989, 9.212], [6.641, 2.145, 4.334], [13.864, 3.75, 10.661], [13.611, 12.709, 3.431]]}}, "structure_relaxed_by_dft": {"cubic_cell_side_angstrom": 14.585, "positions_angstrom": {"As": [[6.63, 8.417, 13.134], [12.566, 10.574, 6.089], [13.985, 7.283, 11.758], [4.314, 13.048, 6.322], [3.692, 4.772, 8.4], [9.315, 8.1, 6.643], [8.41, 7.653, 10.062], [6.342, 7.573, 5.233], [12.263, 0.302, 4.293], [8.386, 0.176, 14.445]], "S": [[4.396, 4.638, 10.51], [7.714, 7.163, 7.917], [7.506, 10.861, 0.561], [3.552, 11.213, 12.288], [6.095, 14.173, 11.815], [13.75, 11.913, 9.44], [2.693, 12.41, 3.497], [7.756, 10.426, 13.179], [3.39, 7.385, 0.966], [13.373, 5.105, 5.132], [10.98, 12.19, 6.207]], "Se": [[13.383, 0.976, 6.293], [12.192, 8.913, 14.0], [8.93, 9.604, 1.696], [13.146, 10.079, 8.405], [1.987, 6.257, 14.252], [12.351, 6.711, 8.255], [8.586, 6.756, 4.768], [9.8, 13.055, 13.302], [5.562, 14.287, 8.031], [9.33, 9.931, 9.765], [9.856, 3.035, 0.885], [6.539, 3.326, 7.786], [4.936, 5.607, 5.226], [14.425, 7.815, 3.647], [8.048, 10.124, 6.109], [3.375, 7.194, 8.563], [2.402, 12.373, 13.755], [14.424, 6.826, 9.363], [2.649, 9.446, 0.972], [8.081, 5.111, 12.936], [1.383, 3.793, 8.584], [5.837, 8.365, 2.953], [8.797, 7.368, 13.189], [3.542, 3.862, 2.634], [6.173, 8.208, 10.754], [0.852, 4.312, 5.133], [2.589, 1.077, 11.79], [6.227, 13.781, 13.974], [9.794, 4.093, 9.5], [6.853, 3.798, 2.333], [13.564, 13.546, 14.454], [11.364, 2.569, 13.733], [14.49, 11.959, 5.687], [4.387, 10.739, 6.985], [1.192, 8.879, 11.84], [0.17, 11.467, 14.01], [8.161, 13.833, 2.055], [6.235, 12.991, 4.879], [3.712, 12.346, 10.375], [7.624, 7.619, 1.657], [11.991, 12.622, 10.626], [9.885, 1.453, 6.753], [9.621, 11.184, 4.758], [13.104, 1.903, 2.645], [12.004, 8.625, 11.664], [2.592, 6.975, 12.089], [11.546, 0.169, 9.796]], "Te": [[1.624, 7.674, 6.787], [5.938, 2.587, 0.056], [5.697, 5.211, 14.008], [12.039, 8.27, 2.868], [5.062, 1.793, 11.47], [8.951, 3.771, 7.077], [11.4, 4.775, 12.363], [1.715, 0.412, 1.364], [1.299, 0.816, 5.616], [2.058, 1.345, 8.204], [3.235, 7.458, 4.518], [4.857, 12.736, 2.712], [1.617, 2.203, 13.86], [7.927, 13.368, 8.166], [9.071, 0.744, 4.122], [3.955, 1.144, 2.9], [11.359, 12.623, 0.678], [2.43, 10.974, 8.573], [12.338, 4.37, 7.219], [13.384, 1.122, 11.408], [11.976, 6.579, 0.682], [1.128, 4.328, 2.571], [11.419, 3.814, 2.785], [7.092, 4.392, 10.177], [1.403, 9.876, 3.243], [7.108, 11.197, 9.744], [6.775, 2.337, 4.402], [13.665, 3.727, 10.817], [13.778, 12.851, 3.4]]}}, "run_times": ["melt and quench on a learned NEP in LAMMPS, and an anneal on PET-MAD-S 1.6, 6 runs (97 to 103 atoms): 821 to 1,301 s each on 4 vCPUs (AMD EPYC).", "r²SCAN+rVV10 relaxation in VASP, 6 runs (97 to 103 atoms): 1,192 to 4,380 s each on 16 vCPUs (AMD EPYC).", "r²SCAN response to a field in VASP, 3 runs (97 to 103 atoms): 2,288 to 3,682 s each on 16 vCPUs (AMD EPYC).", "r²SCAN+rVV10 force constants in VASP, 3 runs (97 to 103 atoms): 633 to 1,015 s each on 16 vCPUs (AMD EPYC).", "r²SCAN+rVV10 elastic constants in VASP, 6 runs (97 to 103 atoms): 1,367 to 2,175 s each on 16 vCPUs (AMD EPYC).", "HSE06 levels in VASP, 4 runs (97 to 103 atoms): 173 to 255 s each on 16 vCPUs (AMD EPYC, Intel Xeon).", "r²SCAN optical spectrum in VASP, 4 runs (97 to 103 atoms): 463 to 1,056 s each on 16 vCPUs (AMD EPYC, Intel Xeon).", "r²SCAN response to a field in VASP, with no result: 150 s on 16 vCPUs (AMD EPYC)."]}